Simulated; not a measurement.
{"formula": "SrCaSn6", "space_group": "P-6m2", "property": "relaxed structure and formation energy", "method": {"name": "r²SCAN", "program": "dft", "known_error": "On alloys and other crystals with few anions or none in our tests, it missed measured formation enthalpies by 0.05 eV per atom and volumes by 1.5% on average. Its competing phases and elements may have used any of our builds. Put on one zero, their energies agreed within 0.13 meV per atom in nine of ten, but about one magnetic run in fifty ended in another state."}, "notes": ["A learned potential took the relaxation's first steps, and DFT finished it. No distortion of lower symmetry was looked for, except any that an order of spins or orbitals brings, so the crystal may be unstable against one.", "The values with spin–orbit coupling rest on a further run, with no atom moved. All the others leave it out.", "The hull is built from a list of measured and predicted phases of these elements, in the same method. Most of those were relaxed by a learned potential and then loosely by DFT, which in a few left the potential's cell as it was.", "The states at the Fermi level are averaged over about 0.1 eV.", "A label such as Sn1 counts that element's sites, in the structure's order.", "The formation energy is relative to fcc Sr (ferromagnetic in r²SCAN, unlike the real metal; the moments lower that metal by about 8 meV per Sr atom), fcc Ca and grey Sn.", "r²SCAN puts grey tin, the reference for Sn, about 0.1 eV per atom too far below white tin, the metal (against the real difference in Mehl et al., arXiv:2010.07168). So a metal's formation energy can be about 0.1 eV too high for each Sn atom, as our fit to measured intermetallics also finds, with a wide scatter. That changes its energy above the hull only where elemental Sn is a competing phase."], "caution": "Some of these results are doubtful; see the notes after them.", "structure": {"cell": {"a": 6.892, "c": 5.549}, "sites": [["Sr", "1a", 0, 0, 0], ["Ca", "1d", "1/3", "2/3", 0.5], ["Sn", "3j", 0.5143, 0.4857, 0], ["Sn", "3k", 0.8159, 0.1841, 0.5]], "relaxed_in": "r²SCAN", "before_relaxation": {"source": "a calculated one from the Alexandria database", "space_group": "P-6m2", "cell": {"a": 6.76, "c": 5.847}, "sites": [["Sr", "1a", 0, 0, 0], ["Ca", "1d", "1/3", "2/3", 0.5], ["Sn", "3j", 0.5123, 0.4877, 0], ["Sn", "3k", 0.8188, 0.1812, 0.5]]}}, "values": {"formation_energy_eV_per_atom": -0.341, "energy_above_hull_meV_per_atom": 91, "cohesive_energy_eV_per_atom": 3.27, "band_gap_eV": 0.0, "states_at_fermi_level_per_eV_per_atom": 0.44, "unenhanced_sommerfeld_coefficient_mJ_per_K2_per_mol_of_atoms": 1.04, "density_g_per_cm3": 6.11, "volume_Å3_per_atom": 28.53, "magnetic_order": "none", "formation_energy_with_spin_orbit_eV_per_atom": -0.34, "band_gap_with_spin_orbit_eV": 0.0, "states_at_fermi_level_with_spin_orbit_per_eV_per_atom": 0.44, "dimensions_of_bonding": 3, "is_polar": false, "nearest_neighbours_Å": {"Sn–Sn": 3.09, "Ca–Sn": 3.45, "Sr–Sn": 3.45}, "neighbours": {"Sr": "12 Sn (6 at 3.45 and 6 at 3.54 Å) [anticuboctahedron]", "Ca": "12 Sn (6 at 3.45 and 6 at 3.52 Å) [anticuboctahedron]", "Sn1": "6 Sn (2 at 3.15 and 4 at 3.31 Å), 2 Sr at 3.45 Å and 2 Ca at 3.52 Å", "Sn2": "6 Sn (2 at 3.09 and 4 at 3.31 Å), 2 Ca at 3.45 Å and 2 Sr at 3.54 Å"}, "lowest_mixture_of_other_formulas": [{"formula": "CaSn2", "space_group": "R-3m", "share_of_atoms": 0.375, "formation_energy_eV_per_atom": -0.548, "structure_is_by_analogy": true}, {"formula": "SrSn2", "space_group": "P6_3mc", "share_of_atoms": 0.375, "formation_energy_eV_per_atom": -0.604, "structure_is_by_analogy": true}, {"formula": "Sn", "share_of_atoms": 0.25}], "energy_above_that_mixture_meV_per_atom": 91}, "notes_on_the_results": {"notes": ["Another structure of this formula, one built by analogy with a form of SrCaPb₆, in space group P4/mmm, lies 21 meV per atom below the crystal. That structure has a formation energy of −0.362 eV per atom and 27.5 Å³ per atom, and is listed with 8 atoms in its primitive cell. On its own mesh of k-points, that structure's gap is zero in r²SCAN.", "No moments survive from a start with parallel spins."]}, "run_times": {"relaxation_and_ground_state": ["The learned potential PET-MAD, first guess at the structure, which DFT may not use (8 atoms): 11 s on 4 vCPUs (AMD EPYC).", "r²SCAN single point, 4 runs (8 atoms): from 9 s (175 k-points, light settings) to 23 s (4×4×4 k-mesh, spin-polarised) on 4 vCPUs (Intel Xeon), summing to 64 s.", "r²SCAN relaxation (8 atoms, 252 k-points, 4 steps): 23 s on 4 vCPUs (Intel Xeon).", "r²SCAN relaxation (8 atoms, 441 k-points, 5 steps): 13 s on 16 vCPUs (Intel Xeon).", "r²SCAN single point with band energies (8 atoms, 252 k-points, bands at 106 k-points): 14 s on 16 vCPUs (Intel Xeon).", "r²SCAN single point with density of states (8 atoms, 150 k-points, 1,200-point k-mesh for the density of states): 35 s on 4 vCPUs (Intel Xeon).", "r²SCAN+SOC single point with density of states (8 atoms, 150 k-points, 1,200-point k-mesh for the density of states): 23 s on 16 vCPUs (Intel Xeon).", "Together these used 22 vCPU-minutes."]}}